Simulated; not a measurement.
{"formula": "C6H7BrO3", "space_group": "P2_12_12_1", "property": "point defect", "of": {"defect": "O vacancy", "site": ["O", "4a", 0.1795, 0.5268, 0.7352]}, "method": {"name": "r²SCAN+rVV10 supercell at one k-point, searched from several starting structures in PBEsol, corrected for its size, and set against HSE06's band edges", "program": "VASP 6.6.1, with our DFT code for the band edges and the permittivity, and pydefect 0.10.1 for the correction", "known_error": "Seven anion vacancies' levels were 0.6 eV from measured ones on average; formation energies were 0.5 eV off for Schottky and Frenkel pairs, nearly all in halides, and a like calculation of neutral oxygen vacancies was 0.8 eV off."}, "notes": ["The remaining notes are on the crystal's structure and ground state.", "In a crystal of molecules, the gap in r²SCAN+rVV10 was typically 35 to 45% narrower than by G₀W₀ in our tests."], "caution": "Some of these results are doubtful; see the notes after them.", "structure": {"cell": {"a": 6.341, "b": 8.372, "c": 12.366}, "sites": [["C", "4a", 0.0235, 0.1794, 0.1755], ["C", "4a", 0.0422, 0.5949, 0.4089], ["C", "4a", 0.1025, 0.4437, 0.8282], ["C", "4a", 0.1147, 0.7229, 0.2307], ["C", "4a", 0.1725, 0.3553, 0.7331], ["C", "4a", 0.2374, 0.4643, 0.9278], ["H", "4a", 0.0653, 0.9589, 0.6573], ["H", "4a", 0.0922, 0.2513, 0.3917], ["H", "4a", 0.0552, 0.3065, 0.6779], ["H", "4a", 0.1363, 0.8533, 0.23], ["H", "4a", 0.1842, 0.2231, 0.1806], ["H", "4a", 0.1672, 0.3969, 0.9949], ["H", "4a", 0.1613, 0.6483, 0.0226], ["O", "4a", 0.0158, 0.6733, 0.132], ["O", "4a", 0.1795, 0.5268, 0.7352], ["O", "4a", 0.2369, 0.6296, 0.9536], ["Br", "4a", 0.1533, 0.0412, 0.9791]], "relaxed_in": "r²SCAN+rVV10", "starting_structure": "a measured one from the Crystallography Open Database"}, "values": {"host_band_gap_eV": 5.37, "stable_charges": [0], "transition_levels": [], "formation_energy_with_fermi_level_at_valence_band_top_eV": {"0": -1.23, "-1": 4.49}, "formation_energy_with_fermi_level_in_mid_gap_eV": -1.23, "growth_for_these_energies": {"chemical_potentials_from_elements_at_0_K_eV": {"O": -2.59}, "in_equilibrium_with": ["the phases into which the crystal would decompose, in its place", "elemental C", "solid (H₃O)Br·2H₂O from the Materials Project", "solid CH₄ from the Materials Project", "solid (H₃O)Br·3H₂O from the Materials Project"]}, "opposite_growth": {"chemical_potentials_from_elements_at_0_K_eV": {"O": -2.08}, "in_equilibrium_with": ["the phases into which the crystal would decompose, in its place", "elemental C", "solid (H₃O)Br·2H₂O from the Materials Project", "solid (H₃O)Br·3H₂O from the Materials Project", "solid CO₂ from the Materials Project"], "adds_to_formation_energy_eV": 0.51}}, "ground_state": {"method": "r²SCAN+rVV10", "program": "our DFT code", "energy_above_hull_meV_per_atom": 347, "magnetic_order": "none"}, "notes_on_the_results": {"notes": ["Its formation energy is below zero at every Fermi level, so either the crystal takes up this defect in bulk, or a competing phase that would limit it isn't listed.", "Charges from +2 to −2 were calculated, in a supercell of 136 atoms whose images lie 10.5 Å apart. There, at one mean-value k-point, away from Γ, VASP relaxed twelve defect structures with PBEsol, and then, with r²SCAN+rVV10, the best at each charge that the defect held. A relaxation stops, often at its first step in the second functional, once it is predicted to gain under 4 meV more in the first or 8 meV in the second, and that gain is counted. One that runs out of steps may have up to 50 meV left. The size correction (after Kumagai and Oba) uses a static permittivity of 3.1 to 4.1 by axis. Of three sites it is on the one that is lowest at a charge of 0, by 0.91 and 0.99 eV in PBEsol. Its other charges were started only there, and on another site its levels may differ.", "Aligned by the mean electrostatic potential, HSE06's valence-band top lies 0.48 eV below r²SCAN+rVV10's, and its conduction-band bottom 0.50 eV above r²SCAN+rVV10's, whose gap is 4.40 eV with the supercell's settings. Unless it is said below, a deep level stays put while those edges move, so its depth changes by that edge's shift.", "The defect is neutral at every Fermi level, with no level in the gap. No negative state was found to be stable in the gap (though the crossing (0/−1) lies only 0.35 eV inside the conduction band).", "At a charge of 0, its 2 nearest C (at first 1.43 Å away) move about 0.05 Å outwards.", "By these energies the crystal can't form from Br₂, H₂ and O₂ at 1000 K and 1 bar (−1.08 eV for Br, −0.71 eV for H and −1.10 eV for O), so, of the growths that its competing phases allow, the one that needs the least of those gases is taken, whether or not it is the best. These energies put the crystal 347 meV per atom above its competing phases of other formulas, so it is taken as level with them, which narrows the chemical potentials' range or fixes them.", "No growth is in equilibrium with so unstable a crystal. Its own atoms' chemical potentials are on average 0.35 eV higher than those that are used, and one element's may be many times that, which would shift the formation energies, but not the levels.", "At a charge of −1, where it isn't stable, the last carriers may be the band's own, which only so small a cell holds near the defect. HSE06 often makes so wide a gap too narrow, by a few tenths of an eV or, in the widest, by over 2 eV, so levels may lie further from one edge or both than is given, and one just inside the true gap may be missed. The edges' error also passes into the formation energies of charged states, and of those with a shallow or localised carrier.", "The remaining notes are on the crystal's structure and ground state.", "Its volume ends 5% smaller than in the measured structure from which it began. The calculation leaves out thermal and zero-point expansion."]}, "run_times": {"this_property": ["Our DFT code, r²SCAN single point, 2 runs (68 atoms): 13 s (18 k-points) and 17 s (72 k-points) on 16 vCPUs.", "Our DFT code, r²SCAN single point with band energies, 3 runs (68 atoms): from 9 s (18 k-points, bands at 4 k-points) to 26 s (18 k-points, bands at 36 k-points) on 16 vCPUs (AMD EPYC), summing to 53 s.", "Our DFT code, HSE06 single point (68 atoms, 12 k-points): 82 s on 32 vCPUs (Intel Xeon).", "Our DFT code, r²SCAN DFPT Γ-point phonons, permittivity and Born charges with their ground state (68 atoms, 18 k-points, further k-points of its own for the field's response): 2.6 min on 16 vCPUs (AMD EPYC).", "pydefect, finite-size charge corrections, 9 runs: 2 s each on 4 vCPUs (AMD EPYC), summing to 18 s.", "Its runs, timed or not, include those on the perfect crystal, and any on an element, but not those behind its hull of competing phases."]}}